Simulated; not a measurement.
{"formula": "Cs3Dy2YS6", "space_group": "C2/m", "property": "Bader charges", "method": {"name": "r²SCAN+rVV10, with Bader's analysis of the density", "program": "our DFT code", "known_error": "In our tests on ten compounds of lanthanides with 4f in the core, our DFT code's charge on the lanthanide was 0.03 to 0.08 e higher than VASP's, and no other element's differed by more."}, "notes": ["A Bader charge is not an oxidation state: in a salt it's usually smaller, and in an alloy it also counts how the atoms share the space.", "Our own script averages the atoms' charges, and gives any maximum of the density on a bond between two like atoms of a non-metal or metalloid to those atoms.", "The remaining notes are on the crystal's structure and ground state.", "Dy is calculated as trivalent, with its 4f electrons held in the core, so their moment and levels are left out. Its PAW file is pslibrary's, regenerated with an added f projector that was set by agreement with VASP.", "The gap in r²SCAN+rVV10 is usually too narrow, but the 4f levels that are left out, above all Pr's and Tb's, can really lie inside a wide gap, and make the real one narrower still."], "structure": {"cell": {"a": 7.024, "b": 12.166, "c": 8.356, "beta": 106.28}, "sites": [["Cs", "2a", 0, 0, 0], ["Cs", "4g", 0, 0.3333, 0], ["Dy", "4h", 0, 0.1667, 0.5], ["Y", "2d", 0, 0.5, 0.5], ["S", "4i", 0.2271, 0, 0.6829], ["S", "8j", 0.2278, 0.3331, 0.6829]], "relaxed_in": "r²SCAN+rVV10", "starting_structure": "a calculated one from the Alexandria database"}, "values": {"mean_charges_e": {"Cs": 0.79, "Dy": 1.97, "Y": 2.04, "S": -1.39}, "mean_basin_volumes_Å3": {"Cs": 34.8, "Dy": 15.9, "Y": 14.7, "S": 32.0}}, "ground_state": {"method": "r²SCAN+rVV10", "program": "our DFT code", "energy_above_hull_meV_per_atom": 3, "magnetic_order_without_4f_moments": "none"}, "run_times": {"this_property": ["Our DFT code, r²SCAN+rVV10 single point with Bader charges (12 atoms, 108 k-points): 12 s on 16 vCPUs (Intel Xeon)."]}}